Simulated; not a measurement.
{"formula": "V3OI7", "space_group": "P3m1", "property": "relaxed structure and formation energy", "method": {"name": "r²SCAN+U+rVV10 (U = 1 eV on V)", "program": "our DFT code", "known_error": "On oxides and halides with a U in our tests, it missed measured formation enthalpies by 0.03 eV per atom and volumes by 2% on average. Its competing phases and elements may have used any of our builds. Put on one zero, their energies agreed within 0.13 meV per atom in nine of ten, but about one magnetic run in fifty ended in another state."}, "notes": ["A learned potential took the relaxation's first steps, and DFT finished it. No distortion of lower symmetry was looked for, except any that an order of spins or orbitals brings, so the crystal may be unstable against one.", "The values with spin–orbit coupling rest on a further run, with no atom moved and the spins started along c. All the others leave it out. In our tests on six compounds, our DFT code and VASP differed by 0.01 eV per atom on average in the coupling's effect on the formation energy.", "The hull is built from a list of measured and predicted phases of these elements, in the same method. Most of those were relaxed by a learned potential and then loosely by DFT, which in a few left the potential's cell as it was.", "The energies of the metals with a U, and of O₂, F₂ and Cl₂, each have a shift that is fitted to measured formation enthalpies.", "A label such as I1 counts that element's sites, in the structure's order.", "The formation energy is relative to V's fitted energy, O₂'s fitted energy and solid I₂.", "Our list of phases has no other structure of this formula, so none was compared.", "Its two gaps alone don't show whether spin–orbit coupling has inverted the bands.", "In our tests on five chlorides and bromides, the gap in r²SCAN with a U was up to 1.5 eV too narrow.", "With spin–orbit coupling a gap in r²SCAN+U+rVV10 is usually too narrow, unless the bands are inverted, so it needn't be nearer the real one than the gap without.", "r²SCAN+U+rVV10 can choose the wrong magnetic order, or give one to a crystal that really has none."], "caution": "Some of these results are doubtful; see the notes after them.", "values": {"formation_energy_eV_per_atom": -0.757, "energy_above_hull_meV_per_atom": 123, "band_gap_eV": 0.38, "gap_is_direct": false, "least_direct_gap_eV": 0.46, "density_g_per_cm3": 5.16, "volume_Å3_per_atom": 30.93, "magnetic_order": "ferromagnetic", "kind_of_order_is_decided_in_this_method": false, "net_moment_μB_per_formula_unit": 6.0, "formation_energy_with_spin_orbit_eV_per_atom": -0.745, "band_gap_with_spin_orbit_eV": 0.05, "dimensions_of_bonding": 2, "is_polar": true, "nearest_neighbours_Å": {"V–O": 1.97, "V–I": 2.74}, "neighbours": {"V": "1 O at 1.97 Å and 5 I (2 at 2.74, 2 at 2.83 and 1 at 2.92 Å) [VOI₅ octahedron, angles 82 to 109°]", "O": "3 V at 1.97 Å", "I1": "3 V at 2.92 Å", "I2": "2 V at 2.83 Å (99° apart)", "I3": "2 V at 2.74 Å (74° apart)"}, "shortest_distances_of_other_pairs_Å": {"V–V": 3.3}, "lowest_mixture_of_other_formulas": [{"formula": "VI3", "space_group": "P-1", "share_of_atoms": 0.849, "formation_energy_eV_per_atom": -0.585, "structure_is_by_analogy": true}, {"formula": "V2O3", "space_group": "C2/c", "share_of_atoms": 0.151, "formation_energy_eV_per_atom": -2.526, "structure_is_from": "the Materials Project"}], "energy_above_that_mixture_meV_per_atom": 123}, "structure": {"cell": {"a": 7.617, "c": 6.772}, "sites": [["V", "3d", 0.1444, 0.8556, 0], ["O", "1a", 0, 0, 0.076], ["I", "1b", "1/3", "2/3", 0.7747], ["I", "3d", 0.4996, 0.5004, 0.232], ["I", "3d", 0.8315, 0.1685, 0.7368]], "relaxed_in": "r²SCAN+U+rVV10 (U = 1 eV on V)", "before_relaxation": {"source": "a calculated one from the Alexandria database", "space_group": "P3m1", "cell": {"a": 7.733, "c": 7.565}, "sites": [["V", "3d", 0.1453, 0.8547, 0], ["O", "1a", 0, 0, 0.0689], ["I", "1b", "1/3", "2/3", 0.7973], ["I", "3d", 0.4988, 0.5012, 0.2113], ["I", "3d", 0.8316, 0.1684, 0.7623]]}}, "notes_on_the_results": {"notes": ["Through its 1 O and 5 I, V shares edges with 4 V.", "The strongest bonds, judged by their lengths, form layers, and the shortest contact between those is I–I at 4.06 Å.", "The magnetic order is undecided, since the lowest states are too close to rank with confidence.", "Occupations of the d shells' natural orbitals, out of 1 for each spin, with U = 1 eV on V: V, majority 0.99, 0.98, 0.35, 0.31, 0.25 and minority 0.23, 0.21, 0.10, 0.05 × 2.", "The electrons with a U may settle in several states, and this is the lowest that a search found in this cell.", "The band gap is indirect, from Γ to H. Both edges of the gap belong to the majority spin. The least direct gap within one spin lies at Γ."]}, "run_times": {"relaxation_and_ground_state": ["The learned potential PET-OMat, first guess at the structure, which DFT may not use (11 atoms): 6 s on 4 vCPUs (Intel Xeon).", "Our DFT code, r²SCAN+U+rVV10 single point, 7 runs (11 atoms): from 17 s (48 k-points, light settings) to 38 s (48 k-points, spin-polarised, light settings) on 4 vCPUs (Intel Xeon), summing to 3.0 min.", "Our DFT code, r²SCAN+U+rVV10 single point, 13 runs (spin-polarised): from 18 s to 45 s (both of those: 22 atoms, 24 k-points, light settings) on 16 vCPUs, summing to 5.8 min.", "Our DFT code, r²SCAN+U+rVV10 search for the lowest filling of the orbitals, 2 runs (11 atoms, 9 k-points, spin-polarised, light settings): 28 s to 2.4 min each on 4 vCPUs (Intel Xeon).", "Our DFT code, r²SCAN+U+rVV10 relaxation, 4 runs (spin-polarised): from 20 s (11 atoms, 80 k-points, 2 steps) to 77 s (11 atoms, 150 k-points, 2 steps) on 16 vCPUs (Intel Xeon), summing to 2.9 min.", "Our DFT code, r²SCAN+U+rVV10 single point with band energies, 2 runs (11 atoms, 150 k-points, spin-polarised): 29 s (bands at 13 k-points) and 50 s (bands at 52 k-points) on 16 vCPUs (Intel Xeon).", "Our DFT code, r²SCAN+U+rVV10 single point with band energies (11 atoms, 48 k-points, bands at 9 k-points, spin-polarised): 38 s on 4 vCPUs (Intel Xeon).", "Our DFT code, r²SCAN+U+rVV10+SOC single point with band energies, 2 runs (11 atoms, 48 k-points): 37 s (with a search for the band edges over many further k-points) and 46 s (bands at 9 k-points) on 16 vCPUs (Intel Xeon).", "Together these used 3.5 vCPU-hours."]}}